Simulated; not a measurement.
{"formula": "Na7Al3O8", "space_group": "P-1", "property": "electric field gradients and quadrupole couplings", "method": {"name": "r²SCAN", "program": "dft", "known_error": "In our tests on 74 crystals, 83 quadrupole couplings of various elements lay typically 10% from the measured ones, and within 25% four times in five, though small ones can be far off."}, "notes": ["The gradients are for atoms at rest. Vzz is the tensor's principal value of largest size. A coupling is the size of eQVzz/h, for the isotope's tabulated quadrupole moment Q (Stone, IAEA, INDC(NDS)-0833, 2021). A site's number counts its element's sites in the structure's order.", "The remaining notes are on the crystal's structure and ground state.", "The gap in r²SCAN is typically 20 to 30% too narrow, by our tests."], "caution": "Some of these results are doubtful; see the notes after them.", "values": {"sites": {"Na1": {"Vzz_1e21_V_per_m2": 1.37, "asymmetry": 0.74, "isotope": "23Na", "quadrupole_coupling_size_MHz": 3.44, "highest_NQR_line_MHz": 1.87}, "Na2": {"Vzz_1e21_V_per_m2": 2.06, "asymmetry": 0.23, "isotope": "23Na", "quadrupole_coupling_size_MHz": 5.18, "highest_NQR_line_MHz": 2.61}, "Na3": {"Vzz_1e21_V_per_m2": -1.43, "asymmetry": 0.88, "isotope": "23Na", "quadrupole_coupling_size_MHz": 3.61, "highest_NQR_line_MHz": 2.02}, "Na4": {"Vzz_1e21_V_per_m2": 1.84, "asymmetry": 0.74, "isotope": "23Na", "quadrupole_coupling_size_MHz": 4.62, "highest_NQR_line_MHz": 2.51}, "Na5": {"Vzz_1e21_V_per_m2": -2.22, "asymmetry": 0.79, "isotope": "23Na", "quadrupole_coupling_size_MHz": 5.58, "highest_NQR_line_MHz": 3.06}, "Na6": {"Vzz_1e21_V_per_m2": -0.41, "asymmetry": 0.71, "isotope": "23Na", "quadrupole_coupling_size_MHz": 1.03, "highest_NQR_line_MHz": 0.555}, "Na7": {"Vzz_1e21_V_per_m2": -2.57, "asymmetry": 0.64, "isotope": "23Na", "quadrupole_coupling_size_MHz": 6.47, "highest_NQR_line_MHz": 3.45}, "Al1": {"Vzz_1e21_V_per_m2": -1.38, "asymmetry": 0.72, "Vzz_axis": "towards a neighbouring O", "isotope": "27Al", "quadrupole_coupling_size_MHz": 4.88, "highest_NQR_line_MHz": 1.35}, "Al2": {"Vzz_1e21_V_per_m2": -1.47, "asymmetry": 0.13, "Vzz_axis": "at 14° to its shortest bond (to O)", "isotope": "27Al", "quadrupole_coupling_size_MHz": 5.22, "highest_NQR_line_MHz": 1.56}, "Al3": {"Vzz_1e21_V_per_m2": -2.18, "asymmetry": 0.62, "Vzz_axis": "at 29° to its shortest bond (to O)", "isotope": "27Al", "quadrupole_coupling_size_MHz": 7.73, "highest_NQR_line_MHz": 2.18}, "O1": {"Vzz_1e21_V_per_m2": -0.98, "asymmetry": 0.48, "isotope": "17O", "quadrupole_coupling_size_MHz": 0.605, "highest_NQR_line_MHz": 0.174}, "O2": {"Vzz_1e21_V_per_m2": -1.18, "asymmetry": 0.83, "isotope": "17O", "quadrupole_coupling_size_MHz": 0.732, "highest_NQR_line_MHz": 0.199}, "O3": {"Vzz_1e21_V_per_m2": -1.4, "asymmetry": 0.69, "isotope": "17O", "quadrupole_coupling_size_MHz": 0.865, "highest_NQR_line_MHz": 0.241}, "O4": {"Vzz_1e21_V_per_m2": 1.2, "asymmetry": 0.71, "isotope": "17O", "quadrupole_coupling_size_MHz": 0.744, "highest_NQR_line_MHz": 0.206}, "O5": {"Vzz_1e21_V_per_m2": 2.37, "asymmetry": 0.77, "isotope": "17O", "quadrupole_coupling_size_MHz": 1.47, "highest_NQR_line_MHz": 0.403}, "O6": {"Vzz_1e21_V_per_m2": 3.17, "asymmetry": 0.44, "isotope": "17O", "quadrupole_coupling_size_MHz": 1.96, "highest_NQR_line_MHz": 0.568}, "O7": {"Vzz_1e21_V_per_m2": 2.77, "asymmetry": 0.22, "isotope": "17O", "quadrupole_coupling_size_MHz": 1.72, "highest_NQR_line_MHz": 0.51}, "O8": {"Vzz_1e21_V_per_m2": 2.5, "asymmetry": 0.68, "isotope": "17O", "quadrupole_coupling_size_MHz": 1.54, "highest_NQR_line_MHz": 0.431}}}, "structure": {"cell": {"a": 5.837, "b": 7.928, "c": 11.265, "alpha": 69.42, "beta": 89.61, "gamma": 70.98}, "sites": [["Na", "2i", 0.0268, 0.209, 0.2285], ["Na", "2i", 0.0507, 0.1925, 0.7387], ["Na", "2i", 0.1264, 0.5879, 0.0564], ["Na", "2i", 0.16, 0.5978, 0.5498], ["Na", "2i", 0.2243, 0.0187, 0.0507], ["Na", "2i", 0.2436, 0.9898, 0.5561], ["Na", "2i", 0.3504, 0.4002, 0.8318], ["Al", "2i", 0.3337, 0.404, 0.3418], ["Al", "2i", 0.4324, 0.8004, 0.3633], ["Al", "2i", 0.4576, 0.8247, 0.8551], ["O", "2i", 0.0345, 0.4901, 0.2694], ["O", "2i", 0.14, 0.9072, 0.3947], ["O", "2i", 0.1774, 0.8671, 0.9179], ["O", "2i", 0.279, 0.3011, 0.0353], ["O", "2i", 0.3433, 0.2652, 0.5063], ["O", "2i", 0.4321, 0.5939, 0.3374], ["O", "2i", 0.4496, 0.7181, 0.7389], ["O", "2i", 0.477, 0.0596, 0.7749]], "relaxed_in": "r²SCAN", "starting_structure": "a measured one from the Crystallography Open Database"}, "ground_state": {"method": "r²SCAN", "program": "dft", "energy_above_hull_meV_per_atom": 0, "magnetic_order": "none"}, "notes_on_the_results": {"notes": ["By Löwdin's projections, Al1's p orbital along the axis of Vzz holds 0.45 electrons, and the two across it 0.45 each on average; Al2's p orbital along the axis of Vzz holds 0.46 electrons, and the two across it 0.45 each on average; Al3's p orbital along the axis of Vzz holds 0.46 electrons, and the two across it 0.46 each on average. These counts move charge from anions to cations, so they compare only between sites with like neighbours, and to about 0.03 electron. In our tests an imbalance of under 0.2 electron followed the gradient poorly.", "Where the asymmetry is near 1, Vzz's sign and axis say little."]}, "run_times": {"this_property": ["r²SCAN single point with electric field gradients (36 atoms, 100 k-points): 16 s on 16 vCPUs (AMD EPYC).", "r²SCAN single point (36 atoms, 100 k-points): 26 s on 16 vCPUs (AMD EPYC).", "Together these used 11 vCPU-minutes."]}}